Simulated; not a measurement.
{"formula": "NpCo2Ge2", "space_group": "I4/mmm", "property": "phonon-limited electrical resistivity", "method": {"name": "An attempt at harmonic phonons and their coupling to each spin's electrons by linear response in PBEsol, without spin–orbit coupling, and then at the Boltzmann equation with the spins held as they came out, whose result our own script scales to the converged plasma energies", "program": "dft", "known_error": "It leaves out magnons and disorder of the spins, and in our tests it gave 0.24 to 0.79 times the measured resistivities of seven magnets that are ordered at 300 K, and Fe's current a polarisation of 21%, against 77% measured in a film (arXiv:2412.20531), but no crystal in those tests has f electrons among its bands. Those runs had passed the checks that this one failed."}, "notes": ["Magnons and disorder of the spins are left out. They add to the resistivity and mix the two spins' currents, the more so the nearer the ordering temperature is, which isn't calculated here. PBEsol treats the f electrons of Np as ordinary band electrons, which is wrong where they are nearly localised. Spin–orbit coupling, which mixes the spins, is left out too, and may matter with Np.", "These numbers are for spins that are held in order, which can itself make directions differ. If the real crystal orders only below 300 K, or not at all, then at 300 K its current isn't polarised, and any disordered moments may scatter more than the phonons do.", "It's in PBEsol since we don't run r²SCAN's linear response on magnets.", "The remaining notes are on the crystal's structure and ground state.", "A partly filled 5f shell has several states in r²SCAN, and a calculation can end in one that is up to 0.1 eV per atom above the lowest, with another gap and another ranking of the magnetic orders. In our tests, r²SCAN's volumes for metals with moments on uranium, plutonium or americium ran from 6% too small to 15% too large.", "The ground state's moments on neptunium are the spins alone, without the orbital moments that spin–orbit coupling brings. The real moments on neptunium, and their order, may be quite different, and in many such metals they vanish.", "DFT can miss strong correlation in the 5f bands of neptunium, so the real states at the Fermi level may be quite different.", "r²SCAN can give a metal moments that are too large, or that the real one lacks, and can choose the wrong order."], "caution": "Some of these results are doubtful; see the notes after them.", "values": {"resistivity_300K_microohm_cm": null}, "structure": {"cell": {"a": 4.082, "c": 9.753}, "sites": [["Np", "2a", 0, 0, 0], ["Co", "4d", 0, 0.5, 0.25], ["Ge", "4e", 0, 0, 0.3682]], "relaxed_in": "r²SCAN", "starting_structure": "a calculated one from the Materials Project"}, "ground_state": {"method": "r²SCAN", "program": "dft", "energy_above_hull_meV_per_atom": 0, "magnetic_order": "antiferromagnetic"}, "notes_on_the_results": {"notes": ["No value is given. Its Fermi surface has features that are too fine for the mesh. There were 2 runs, in which the phonons' mesh, the k-points and the Fermi surface's mesh stood for supercells of the following widths. At 11, 33 and 88 Å, the Fermi surface wasn't well resolved. At 11, 33 and 132 Å, the same happened. No larger mesh was tried, by our limits on a calculation's memory and time.", "The run's numbers follow all the same. They may be far off.", "The DFT code relaxed the crystal again in PBEsol, starting from the ground state's magnetic order, where its volume is 6.7% smaller and its cell's proportions change by 7%. The moments within its atoms' spheres are 42% below the ground state's. Linear response gave its harmonic phonons and their coupling to each spin's electrons, on a mesh that stands for a supercell 11 Å wide.", "With the spins held as they came out, the Boltzmann equation gives a perfect crystal 147 μΩ cm from phonons at 300 K, as the inverse of its mean conductivity. Its principal values are 130, 136 and 186. The mean free path, weighted by the current, is 1.71 nm. That is so short that a real crystal's resistivity would begin to saturate.", "Carriers, in PBEsol: those of each spin have a plasma energy of 1.07 eV and 1.89 states per eV per atom, with λ = 0.32 and λ_tr = 0.40. λ_tr counts each collision by how much it turns the current.", "The two spins conduct alike along every direction, so the current isn't polarised.", "By Drude's formula, the resistivity is scaled from the plasma energies on the Fermi surface's mesh to the converged ones. On half as many points along each axis of that mesh, it differs by up to 4%. For a spin that carries much of the current, the density of states on the mesh for the Fermi surface is 20% above the converged one, so λ is probably about as much too high. These numbers are from the run at 11, 33 and 132 Å. At q = (0.25, 0.25, 0.5) and q = (0.5, 0, 0.5) in the reciprocal axes of the cell that is given, where a distortion would double the magnetic cell, the phonons are merely interpolated, so an instability there could be missed.", "The remaining notes are on the crystal's structure and ground state.", "In its magnetic order, a distortion strains the crystal by up to 1.6% and shifts atoms by up to 0.02 Å, which is averaged out in the structure that is given."]}, "run_times": {"this_property": ["PBEsol single point (10 atoms, 60 k-points, spin-polarised): 57 s on 4 vCPUs (AMD EPYC).", "PBEsol single point (10 atoms, 640 k-points, spin-polarised): 33 s on 16 vCPUs (AMD EPYC).", "PBEsol relaxation, 2 runs (10 atoms, spin-polarised): 38 s (256 k-points, 2 steps) and 3.7 min (240 k-points, 10 steps) on 16 vCPUs (AMD EPYC).", "PBEsol DFPT electron–phonon coupling with its ground state and Boltzmann resistivity, 2 runs (10 atoms, 216 k-points, 8-point q-mesh, spin-polarised): 88 min (4,096-point fine k- and q-mesh) and 3.5 h (13,824-point fine k- and q-mesh) on 60 vCPUs (Intel Xeon).", "Together these used 300 vCPU-hours."]}}